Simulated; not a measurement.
{"formula": "Rh8PdPt2", "space_group": "C2/m", "property": "optical response and colour of a metal", "method": {"name": "r²SCAN", "program": "dft", "known_error": "In our tests on 21 metals, its reflectance near 633 nm missed the measured one by 4 percentage points in the median, but by 19 to 28 in copper, TiN and AuAl₂, and in an earlier test by 38 in VN."}, "notes": ["The spectrum is that of independent particles, without local fields or spin–orbit coupling. The free electrons' damping isn't calculated, but taken as 0.1 eV. The transitions between bands are smeared by 0.1 eV, and their lifetimes, which would smooth peaks and dips, are left out.", "A reflectance is a flat surface's at normal incidence, and the colour is that of its mirror reflection in daylight. They and ε are means over polarisations. The film is free-standing and has that mean ε, and the sunlight is AM1.5G. The sphere is far smaller than the wavelength, and a value for a range is a mean over photon energy. The dip is the lowest clear local minimum from 390 to 750 nm, and its place is only rough.", "The lowest plasmon is taken as the first energy at which ε₁ rises through zero with an ε₂ under 2, or under 5 if that zero is sharp. The strongest peak of energy loss can lie far higher. Over 8 eV ε₁ often grazes zero, so the plasmon can be many eV wide, and another zero could have counted. Its energy hasn't been tested against measurement."], "structure": {"cell": {"a": 13.825, "b": 3.834, "c": 6.071, "beta": 105.35}, "sites": [["Rh", "4i", 0.0892, 0, 0.4588], ["Rh", "4i", 0.1816, 0, 0.907], ["Rh", "4i", 0.3643, 0, 0.8211], ["Rh", "4i", 0.4559, 0, 0.276], ["Pd", "2a", 0, 0, 0], ["Pt", "4i", 0.2721, 0, 0.3595]], "relaxed_in": "r²SCAN", "starting_structure": "a calculated one from the Alexandria database"}, "values": {"unscreened_plasma_energy_of_free_electrons_eV": 6.93, "least_unscreened_plasma_energy_over_polarisations_eV": 6.52, "polarisation_of_plasmon_and_onset": "in the direction in which the crystal conducts best", "lowest_plasmon_eV": 8.56, "interband_onset_eV": null, "reflectance_percent": {"450 nm": 77, "550 nm": 81, "633 nm": 82, "650 nm": 82}, "permittivity_at_633_nm": {"ε1": -35, "ε2": 28}, "dip_in_reflectance": {"wavelength_nm": 410, "reflectance_percent": 75}, "interband_ε2": {"0.5 eV": 187, "0.75 eV": 88, "1 eV": 64, "1.25 eV": 50, "1.5 eV": 42, "2 eV": 27, "3 eV": 15, "5 eV": 4.1}, "plasmonic_quality_−ε1/ε2_at_633_nm": 1.2, "colour_CIELAB": {"L*": 92, "a*": 0, "b*": 3, "C*": 3}, "sunlight_absorbed_by_an_opaque_piece_percent": 16, "daylight_through_a_10_nm_film_percent": 12, "width_of_hyperbolic_range_eV": 0.0, "absorption_of_a_small_sphere_in_water_um2_per_um3": {"400 to 700 nm": 6.9, "700 to 1350 nm": 1.4}, "mean_interband_ε2_from_800_to_2500_nm": 74}, "ground_state": {"method": "r²SCAN", "program": "dft", "energy_above_hull_meV_per_atom": 32, "magnetic_order": "none"}, "notes_on_the_results": {"notes": ["The free electrons' plasma energy is 6.93 eV (7.4 along b, 6.8 at 49° from c and 6.5 at 34° from a). The plasmon is given for light polarised in the direction in which the crystal conducts best. With the transitions between bands, the lowest plasmon lies at 8.56 eV, where that polarisation's ε₁ rises through zero and ε₂, with the free electrons' part, is 1.7.", "For light polarised in the direction in which the crystal conducts best, the ε₂ of the transitions between bands is already over 1 at 0.3 eV, the lowest energy that is looked at, so no onset is given. A clear window, in which it stays under 1 just above the plasmon, is looked for only where the plasmon lies under 5 eV.", "The absorption of a small sphere of it in water has no strong, clear peak between 0.5 and 5 eV, but rises to 99 μm² per μm³ by 5 eV. The sphere's plasmon needs ε₁ near −3.5 and a small ε₂."]}, "run_times": {"this_property": ["r²SCAN single point with independent-particle optics (11 atoms, 432 k-points, 202 bands, k·p interpolation between the k-points): 3.1 min on 16 vCPUs (Intel Xeon)."]}}